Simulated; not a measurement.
{"formula": "BiMgIn2O6", "space_group": "R3", "property": "magnetic ground state among collinear orders", "method": {"name": "r²SCAN", "program": "dft", "known_error": "On insulators without a U in our tests, it told rightly whether a magnet has a net moment or is an antiferromagnet in 124 of 135, missed measured ordered moments by 0.4 μB on average, and gave an order to 9 of 22 that really have none. Its competing phases and elements may have used any of our builds. Put on one zero, their energies agreed within 0.13 meV per atom in nine of ten, but about one magnetic run in fifty ended in another state."}, "notes": ["The moments are spins alone, and a site's is that within a sphere whose radius is about 0.4 of its atom's shortest bond.", "A label such as O1 counts that element's sites, in the structure's order.", "The values with spin–orbit coupling rest on a further run, with no atom moved and the spins started along c. All the others leave it out.", "The gap of an oxide of Zn, Cd, In or tetravalent Sn in r²SCAN is often half the real one."], "caution": "Some of these results are doubtful; see the notes after them.", "structure": {"cell": {"a": 5.525, "c": 14.548}, "sites": [["Bi", "3a", 0, 0, 0], ["Mg", "3a", 0, 0, 0.4959], ["In", "3a", 0, 0, 0.2808], ["In", "3a", 0, 0, 0.7862], ["O", "9b", 0.0132, 0.2927, 0.392], ["O", "9b", 0.0357, 0.6729, 0.5567]], "relaxed_in": "r²SCAN", "starting_structure": "a calculated one from the Alexandria database"}, "values": {"magnetic_order": "antiferromagnetic", "kind_of_order_is_decided_in_this_method": true, "net_moment_μB_per_formula_unit": 0.0, "site_moments_μB": {"Bi": [0.1, -0.1], "O1": [0.16, -0.16], "O2": [0.07, -0.07]}, "with_spin_orbit": {"sizes_of_spin_moments_μB": {"O": 0.12}}, "without_it_on_the_same_k_points": {"sizes_of_spin_moments_μB": {"O": 0.12}}, "list_of_orders": [{"order": "the ground state's order (spins opposed in none of the O1–O1 pairs at 2.74 Å and all at 4.87 Å)", "energy_meV_per_magnetic_atom": -3.3}, {"order": "spins opposed in 2/3 of the O1–O1 pairs at 2.74 Å and 2/3 at 4.87 Å (0.2 μB on only 2/3 of the O)", "energy_meV_per_magnetic_atom": -2.7}, {"order": "parallel spins", "energy_meV_per_magnetic_atom": 0}, {"order": "no moments", "energy_meV_per_magnetic_atom": 18.1}]}, "ground_state": {"method": "r²SCAN", "program": "dft", "energy_above_hull_meV_per_atom": 82}, "notes_on_the_results": {"notes": ["By their coarse meshes of k-points, the list's energies can be several meV off.", "Spins are parallel out to 3.61 Å, and opposed in all of the Bi–O1 pairs at 4.44 Å and in none at 4.73 Å.", "This is the lowest state found from seven collinear starts. The list's distances and energies, per magnetic atom, are from rougher runs with fewer k-points, on the structure relaxed from parallel spins. With the full k-points, and relaxed only where that promised a gain, this state lies 3.3 meV per magnetic atom below parallel spins. Relaxing this order promised next to no gain, so its structure is the one to which the parallel start relaxed. The atoms that count as magnetic here are all of the Bi and half of the O.", "By the formula's charges, its Bi has a partly filled s shell, so in the real crystal those ions may split into two valences, and have no moments. In our tests the lowest forms of BaBiO₃, SrBiO₃ and BiO₂ had two Bi sites and no moments."]}}